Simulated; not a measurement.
{"formula": "BaCuBi", "space_group": "P-6m2", "property": "Bader charges", "method": {"name": "r²SCAN+rVV10, with Bader's analysis of the density", "program": "our DFT code", "known_error": "In our tests on over 100 crystals, our DFT code's and VASP's mean charges of an element differed by 0.01 e in the median, and by about 0.3 e at most, in perchlorates, where our DFT code's match a calculation with all the electrons."}, "notes": ["A Bader charge is not an oxidation state: in a salt it's usually smaller, and in an alloy it also counts how the atoms share the space.", "Our own script averages the atoms' charges, and gives any maximum of the density on a bond between two like atoms of a non-metal or metalloid to those atoms.", "Electrons between the atoms, as in an electride, count as an atom's unless the density has a maximum there.", "The values leave out spin–orbit coupling."], "caution": "The crystal's structure or ground state is in some doubt; see the notes after the results.", "structure": {"cell": {"a": 4.655, "c": 4.846}, "sites": [["Ba", "1a", 0, 0, 0], ["Cu", "1d", "1/3", "2/3", 0.5], ["Bi", "1f", "2/3", "1/3", 0.5]], "relaxed_in": "r²SCAN+rVV10", "starting_structure": "a calculated one from the Alexandria database"}, "values": {"mean_charges_e": {"Ba": 1.28, "Cu": -0.27, "Bi": -1.01}, "mean_basin_volumes_Å3": {"Ba": 29.1, "Cu": 22.3, "Bi": 39.5}}, "ground_state": {"method": "r²SCAN+rVV10", "program": "our DFT code", "energy_above_hull_meV_per_atom": 77, "magnetic_order": "none"}, "notes_on_the_results": {"notes": ["The remaining notes are on the crystal's structure and ground state.", "Another structure of this formula, a measured one (COD 1527798) in space group P6_3/mmc, lies 15 meV per atom below the crystal.", "The ground state's bands, in r²SCAN+rVV10, touch or overlap only slightly, and that functional can close a real gap.", "Spin–orbit coupling takes the ground state's density of states at the Fermi level from 0.09 to 0.14 per eV per atom."]}, "run_times": {"this_property": ["Our DFT code, r²SCAN+rVV10 single point with Bader charges (3 atoms, 14×14×14 k-mesh): 30 s on 4 vCPUs (Intel Xeon)."]}}